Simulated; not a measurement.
{"formula": "Ba2TeO5", "space_group": "C2", "property": "infrared spectrum", "method": {"name": "r²SCAN, from the harmonic vibrations at Γ and the Born charges", "program": "dft", "known_error": "In our tests of r²SCAN on 200 measured infrared and Raman lines of 41 crystals, half of the frequencies were within 1.6% and nine in ten within 7%, soft ones worst, but no intensity was compared with a measurement."}, "notes": ["By symmetry, the optical modes are 10A + 11B, seen in both Raman and infrared spectra.", "Only a few kinds of bond are examined in naming a mode's motion, so it may also stretch others.", "The lines are at their harmonic, transverse frequencies. Stability away from Γ wasn't calculated. Intensities are areas, averaged over directions and for a mole of the formula as it's written. A relative one has the largest as 100. Brackets give the direction of the field that is absorbed. Only the main shares of the kinetic energy are given.", "The values leave out spin–orbit coupling.", "The remaining notes are on the crystal's structure and ground state.", "The gap in r²SCAN is typically 20 to 30% too narrow, by our tests."], "caution": "The crystal's structure or ground state is in some doubt; see the notes after the results.", "values": {"infrared_active_lines": 21, "strongest_line_cm-1": 692, "its_intensity_km_per_mol": 714, "total_intensity_km_per_mol": 3839, "highest_polar_longitudinal_frequency_cm-1": 753, "lines": [{"frequency_cm-1": 91, "symmetry": "B (⊥ b)", "relative_intensity": 0, "raman_active": true, "kinetic_energy": "Ba 85%"}, {"frequency_cm-1": 95, "symmetry": "A (∥ b)", "relative_intensity": 6, "raman_active": true, "kinetic_energy": "Ba 61%, O 23%, Te 15%"}, {"frequency_cm-1": 111, "symmetry": "B (⊥ b)", "relative_intensity": 7, "raman_active": true, "kinetic_energy": "O 50%, Ba 32%, Te 17%"}, {"frequency_cm-1": 115, "symmetry": "A (∥ b)", "relative_intensity": 4, "raman_active": true, "kinetic_energy": "Ba 79%"}, {"frequency_cm-1": 126, "symmetry": "A (∥ b)", "relative_intensity": 4, "raman_active": true, "kinetic_energy": "Ba 85%"}, {"frequency_cm-1": 143, "symmetry": "B (⊥ b)", "relative_intensity": 33, "raman_active": true, "kinetic_energy": "O 40%, Ba 36%, Te 24%"}, {"frequency_cm-1": 158, "symmetry": "A (∥ b)", "relative_intensity": 1, "raman_active": true, "kinetic_energy": "O 83%", "motion": "turns TeO₅ groups"}, {"frequency_cm-1": 161, "symmetry": "B (⊥ b)", "relative_intensity": 25, "raman_active": true, "kinetic_energy": "O 42%, Ba 30%, Te 28%"}, {"frequency_cm-1": 180, "symmetry": "A (∥ b)", "relative_intensity": 6, "raman_active": true, "kinetic_energy": "O 84%", "motion": "bends TeO₅ groups"}, {"frequency_cm-1": 221, "symmetry": "B (⊥ b)", "relative_intensity": 0, "raman_active": true, "kinetic_energy": "O 98%", "motion": "turns TeO₅ groups"}, {"frequency_cm-1": 239, "symmetry": "B (⊥ b)", "relative_intensity": 2, "raman_active": true, "kinetic_energy": "O 96%", "motion": "bends TeO₅ groups"}, {"frequency_cm-1": 353, "symmetry": "A (∥ b)", "relative_intensity": 73, "raman_active": true, "kinetic_energy": "O 80%, Te 20%", "motion": "bends TeO₅ groups"}, {"frequency_cm-1": 373, "symmetry": "B (⊥ b)", "relative_intensity": 66, "raman_active": true, "kinetic_energy": "O 77%, Te 23%", "motion": "bends TeO₅ groups"}, {"frequency_cm-1": 387, "symmetry": "B (⊥ b)", "relative_intensity": 50, "raman_active": true, "kinetic_energy": "O 85%", "motion": "bends TeO₅ groups"}, {"frequency_cm-1": 418, "symmetry": "B (⊥ b)", "relative_intensity": 33, "raman_active": true, "kinetic_energy": "O 93%", "motion": "bends TeO₅ groups"}, {"frequency_cm-1": 428, "symmetry": "A (∥ b)", "relative_intensity": 0, "raman_active": true, "kinetic_energy": "O 100%", "motion": "bends TeO₅ groups"}, {"frequency_cm-1": 581, "symmetry": "A (∥ b)", "relative_intensity": 0, "raman_active": true, "kinetic_energy": "O 100%", "motion": "stretches Te–O antisymmetrically"}, {"frequency_cm-1": 612, "symmetry": "B (⊥ b)", "relative_intensity": 70, "raman_active": true, "kinetic_energy": "O 87%", "motion": "stretches Te–O antisymmetrically"}, {"frequency_cm-1": 692, "symmetry": "B (⊥ b)", "relative_intensity": 100, "raman_active": true, "kinetic_energy": "O 85%", "motion": "stretches Te–O antisymmetrically"}, {"frequency_cm-1": 695, "symmetry": "A (∥ b)", "relative_intensity": 28, "raman_active": true, "kinetic_energy": "O 94%", "motion": "stretches Te–O"}, {"frequency_cm-1": 726, "symmetry": "A (∥ b)", "relative_intensity": 30, "raman_active": true, "kinetic_energy": "O 94%", "motion": "stretches Te–O"}]}, "structure": {"cell": {"a": 11.067, "b": 5.206, "c": 6.698, "beta": 122.28}, "sites": [["Ba", "4c", 0.2209, 0, 0.7391], ["Te", "2a", 0, 0.9785, 0], ["O", "2a", 0, 0.6226, 0], ["O", "4c", 0.0337, 0.1015, 0.2889], ["O", "4c", 0.202, 0.0001, 0.1255]], "relaxed_in": "r²SCAN", "starting_structure": "a calculated one from the Alexandria database"}, "ground_state": {"method": "r²SCAN", "program": "dft", "energy_above_hull_meV_per_atom": 101, "magnetic_order": "none"}, "notes_on_the_results": {"notes": ["The Born charges, as means over directions and each element's atoms, are 2.58 for Ba, 3.84 for Te and −1.80 for O. A line's dipole needn't follow from the mean Born charges, since their principal values run from −2.52 to −0.84 for O.", "The remaining notes are on the crystal's structure and ground state.", "Another structure of this formula, one from OQMD in space group C2/c, lies 63 meV per atom below the crystal."]}, "run_times": {"this_property": ["r²SCAN DFPT Γ-point phonons, permittivity and Born charges with their ground state (8 atoms, 60 k-points, further k-points of its own for the field's response): 22 s on 16 vCPUs (Intel Xeon)."]}}